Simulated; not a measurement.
{"formula": "ZnGe0.375Si0.625P2", "space_group": "I-42d", "property": "random alloy", "of": {"alloy": "ZnGe1-xSixP2", "x": 0.625}, "method": {"name": "r²SCAN on a special quasirandom cell of 128 atoms, at 0 K and without the entropy of mixing; the gap is HSE06's without spin–orbit coupling, self-consistent on one k-point, plus what a dense mesh adds in the end members, and with degenerate band edges averaged", "program": "The DFT code, and icet 4.0 for the arrangement", "known_error": "In our tests on 14 alloys of tetrahedral semiconductors, the gap (with spin–orbit coupling, where that was calculated) was on average 0.2 eV narrower than the measured one (mostly at low temperature); outside the nitrides the bowing was on average 0.1 eV off, and usually too small; and six alloys' interaction parameters lay on average 0.03 eV from those fitted to phase diagrams, usually above."}, "notes": ["The distances are means over each shared site's 4 nearest atoms.", "The formation energy is relative to hcp Zn, diamond Si, diamond Ge and black P (measured enthalpies usually start from red P or else from white P, which lies higher).", "Coordinates of k are in the reciprocal axes of the conventional cell."], "caution": "Some of these results are doubtful; see the notes after them.", "values": {"band_gap_eV": 1.98, "band_gap_with_spin_orbit_eV": 1.97, "gap_type": null, "valence_top_at": "Γ", "conduction_bottom_at": "near k = (0.14, 0, 1)", "least_direct_gap_eV": 1.99, "bowing_at_this_x_eV": 0.09, "end_members_gaps_in_this_structure_eV": {"ZnGeP2": 1.89, "ZnSiP2": 1.98}, "mixing_energy_meV_per_atom": 1.2, "interaction_parameter_eV_per_shared_site": 0.02, "formation_energy_eV_per_atom": -0.36, "density_g_per_cm3": 3.71, "volume_Å3_per_atom": 19.28, "volume_above_vegards_law_percent": 0.0, "mean_nearest_neighbour_distances_Å": {"Ge–P": 2.32, "Si–P": 2.26}}, "structure": {"cell": {"a": 5.403, "c": 10.564}, "sites": [["Zn", "4a", 0, 0, 0], [{"Ge": 0.375, "Si": 0.625}, "4b", 0, 0, 0.5], ["P", "8d", 0.2621, 0.25, 0.125]], "relaxed_in": "r²SCAN", "starting_structure": "one between the relaxed ZnGeP2 and ZnSiP2, both begun in the structure of ZnGeP2, which is a measured one from the Crystallography Open Database"}, "ground_state": {"method": "r²SCAN", "program": "dft", "energy_above_hull_meV_per_atom": 1}, "notes_on_the_results": {"notes": ["The direct and indirect gaps are too close to tell which is the smaller.", "The bowing is of the gap from Γ to near k = (0.14, 0, 1), which is 1.89 eV in ZnGeP2 and 2.07 in ZnSiP2.", "The structure is the supercell's average, in ZnGeP2's symmetry, and the atoms lie up to 0.07 Å from its sites. A learned potential took the relaxation's first steps, and DFT finished it."]}, "run_times": {"this_property": ["r²SCAN single point, 2 runs (8 atoms): 4 s (75 k-points, spin-polarised) and 7 s (245 k-points) on 4 vCPUs.", "r²SCAN relaxation (8 atoms, 75 k-points, 4 steps): 6 s on 4 vCPUs (AMD EPYC 9R45).", "r²SCAN single point with band energies, 2 runs (8 atoms, 75 k-points): 4 s (bands at 16 k-points) and 11 s (bands at 62 k-points) on 4 vCPUs (AMD EPYC).", "The learned potential PET-MAD, first guess at the structure, which DFT may not use (8 atoms): 19 s on 4 vCPUs (AMD EPYC).", "r²SCAN single point, 4 runs (8 atoms): from 6 s (75 k-points, spin-polarised) to 12 s (128 k-points) on 4 vCPUs (AMD EPYC), summing to 33 s.", "r²SCAN relaxation (8 atoms, 75 k-points, 4 steps): 6 s on 4 vCPUs (AMD EPYC).", "r²SCAN relaxation (128 atoms, 2×2×2 k-mesh, 4 steps): 93 s on 16 vCPUs (AMD EPYC).", "r²SCAN single point with band energies, 4 runs (8 atoms): from 6 s (75 k-points, bands at 11 k-points) to 9 s (75 k-points, bands at 61 k-points) on 4 vCPUs (AMD EPYC), summing to 28 s.", "r²SCAN single point with band energies (128 atoms, 1 k-point, bands at 9 k-points): 90 s on 16 vCPUs (AMD EPYC).", "The learned potential PET-MAD, relaxations of the shaken end members, with the choice of their supercell (128 atoms): 86 s on 4 vCPUs (AMD EPYC).", "HSE06 single point with band energies, 4 runs (8 atoms, bands at 4 k-points): from 10 s (75 k-points) to 29 s (16 k-points) on 16 vCPUs, summing to 74 s.", "icet and the learned potential PET-MAD, search for a special quasirandom structure, and its relaxation to start DFT from (128 atoms): 47 s on 4 vCPUs (AMD EPYC).", "r²SCAN+SOC single point with band energies, 2 runs (8 atoms, 16 k-points, bands at 4 k-points): 9 to 12 s each on 4 vCPUs (AMD EPYC).", "HSE06 single point with unfolded bands (128 atoms, 1 k-point, bands at 3 k-points): 26 min on 32 vCPUs (AMD EPYC).", "Together these used 15 vCPU-hours.", "Its runs, timed or not, include those on its pure end members."]}}